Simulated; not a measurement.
{"formula": "Ba6N2Te3", "space_group": "R-3c", "property": "lattice thermal conductivity", "of": {"temperature_K": 600}, "method": {"name": "the phonons' Boltzmann equation with three-phonon, four-phonon and isotope scattering, and wave-like tunnelling between branches, on forces from r²SCAN+rVV10", "program": "The DFT code, phono3py 4.13 and FourPhonon 1.3, with our own scripts for the force constants", "known_error": "In our tests near 300 K, some in PBEsol, crystals that were too anharmonic for this method or had imaginary modes came out at 0.3 to 4 times the measured value."}, "notes": ["The crystal is taken as perfectly ordered, and any mixing of its elements on one kind of site, as in a solid solution, would usually lower the conductivity, and greatly if their masses differ widely.", "Wavevectors q are in the reciprocal axes of the conventional cell.", "The values leave out spin–orbit coupling.", "The remaining notes are on the crystal's structure and ground state.", "The gap in r²SCAN+rVV10 is typically 20 to 30% too narrow, by our tests."], "caution": "Some of these results are doubtful; see the notes after them.", "values": {"conductivity_W_per_m_K": null}, "structure": {"cell": {"a": 13.337, "c": 14.47}, "sites": [["Ba", "36f", 0.0311, 0.1681, 0.3788], ["N", "6a", 0, 0, 0.25], ["N", "6b", 0, 0, 0], ["Te", "18e", 0.3894, 0, 0.25]], "relaxed_in": "r²SCAN+rVV10", "starting_structure": "a guess, made by putting other elements into another crystal's structure, and relaxing or resizing it with learned potentials"}, "ground_state": {"method": "r²SCAN+rVV10", "program": "dft", "energy_above_hull_meV_per_atom": 0, "magnetic_order": "none"}, "notes_on_the_results": {"notes": ["The conductivity isn't settled, since at 600 K the calculated widths of its phonons are on average 9.6% of their frequencies, and we trust this perturbation theory only up to 8%. The fitted force constants give no imaginary phonon.", "The solution itself came to 0.53 W/(m K), as a mean over directions. That and the figures below may be far off, and count as no values. In our tests, crystals that were too anharmonic mostly came out at 0.4 to 0.9 times their measured conductivities, but CuI at 4 times. The force constants were fitted to the forces in 64 randomly displaced supercells, with Born charges found by perturbation theory with r²SCAN.", "By direction, the solution came to 0.48 W/(m K) in the plane of a and b, and 0.64 along c.", "The heat capacity is 1.21 MJ/(m³ K). In displacements as large as classical thermal motion's, the cubic forces are 25% of the harmonic ones. The strongest bonds set that figure, which says little of a loosely held atom. Over all the modes, most of which carry little heat, the phonons' widths are on average 9.6% of their frequencies. Four-phonon collisions make 14% of the scattering of those that carry the heat.", "Half of the heat is carried by phonons below 30 cm⁻¹, and nine tenths below 240, in a spectrum that reaches 389 and whose widest gap runs from 148 to 187. Half is carried by free paths of over 6.1 nm, in modes that hold 0.98% of the heat capacity. Half is carried by phonons that are faster than 1.9 km/s, and half by those that live longer than 3.3 ps. These medians follow whichever modes still carry the heat, so more scattering can raise them.", "By frequency, in steps of 50 cm⁻¹ from zero, the shares of the heat are 67, 15, 3, 0, 8 and 4%, with 4% above 300. By branch, counted from the lowest at each wavevector, the first 6 carry 18, 24, 20, 2, 1 and 1%, and the other 60 together 35%.", "These are the 8 modes with the largest shares of the heat on this mesh of 375 wavevectors, each with its number of equivalent wavevectors, its frequency, speed and lifetime, and their joint share: branch 3 at q = (1/5, 0, 0), ×6, 20 cm⁻¹, 3.5 km/s, 12 ps, 7.3%; branch 2 at q = (1/5, 0, 0), ×6, 12 cm⁻¹, 2.0 km/s, 22 ps, 4.8%; branch 1 at q = (0, 1/5, 1/5), ×6, 14 cm⁻¹, 1.9 km/s, 18 ps, 2.7%; branch 1 at q = (1/5, 0, 0), ×6, 9 cm⁻¹, 1.5 km/s, 21 ps, 2.6%; branch 3 at q = (1/5, 0, 1/5), ×6, 23 cm⁻¹, 3.0 km/s, 6.8 ps, 2.5%; branch 2 at q = (0, 1/5, 1/5), ×6, 16 cm⁻¹, 2.2 km/s, 12 ps, 2.3%; branch 2 at q = (1/5, 0, 1/5), ×6, 16 cm⁻¹, 2.2 km/s, 11 ps, 2.3%; branch 3 at q = (0, 1/5, 1/5), ×6, 23 cm⁻¹, 2.9 km/s, 6.2 ps, 2.2%. The modes nearest Γ also stand for the longer waves that the mesh misses, so their shares, and those of the lowest frequencies, depend on the mesh.", "It would be 11% higher without four-phonon scattering, the same with one isotope of each element, and the same by relaxation times, which treat every collision as resisting the flow. Tunnelling between modes gives 38% of it, or 0.20 W/(m K), which is left out of the shares of the heat above. Our own correction for the longest sound waves, which phono3py's mesh samples poorly, gives 8% of the conductivity. In grains of 100 nm, whose walls scatter every phonon, it is 0.49 W/(m K), or 92% as much. That includes 0.20 W/(m K) of tunnelling, which was calculated again with the walls' scattering added to the modes' widths. Of the heat in those grains, tunnelling aside, half is carried below 35 cm⁻¹ and nine tenths below 241, and the lowest three branches carry 56%. With tunnelling, the conductivity within such a grain is 0.43 W/(m K) along a, 0.43 along b and 0.61 along c. Tunnelling isn't calculated again for the mean values without four-phonon scattering and with one isotope of each element, but is held at 0.20 W/(m K).", "By the fitted force constants, the lowest optical mode at Γ is 40 cm⁻¹, with 74% of its kinetic energy on Ba and 25% on Te; and the lowest mode of the waves that double the cell, at q = (0, 1/2, 1), is 26 cm⁻¹, with 69% of its kinetic energy on Ba and 31% on Te. Under 40 cm⁻¹ the fit can be off by tens of cm⁻¹, and can hide a weak instability. A mode can be low because its atoms are heavy, so these shares needn't show which atom is held most loosely.", "At 600 K its phonons are strongly damped. Heat then also shifts their frequencies, which is left out, and can change the value by a third or more.", "A separate calculation of its harmonic spectrum, by frozen waves, found no imaginary mode at its own wavevectors."]}, "run_times": {"this_property": ["Drawing of randomly displaced supercells: 1 s on 4 vCPUs (AMD EPYC).", "r²SCAN+rVV10 single point, 68 runs: from 19 s (66 atoms, 4 k-points) to 1.8 min (110 atoms, 2×2×2 k-mesh) on 16 vCPUs (AMD EPYC), summing to 39 min.", "r²SCAN DFPT permittivity and Born charges with their ground state (22 atoms, 3×3×3 k-mesh, further k-points of its own for the field's response): 74 s on 16 vCPUs (AMD EPYC).", "phono3py and FourPhonon, phonon Boltzmann transport with three-phonon scattering and randomly sampled four-phonon processes, after a fit of force constants to given forces (22 atoms, 375 three-phonon q-points): 6.0 min on 16 vCPUs (AMD EPYC).", "Together these used 12 vCPU-hours."]}}